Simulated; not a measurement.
{"formula": "CaV2O6", "space_group": "C2/m", "property": "the electronic and static permittivities, Born charges and optical vibrations at Γ", "method": {"name": "the dielectric response, starting from the crystal as relaxed in r²SCAN", "program": "our DFT code", "run_in": "r²SCAN", "as_run": ["Our DFT code calculated the response to a field and the vibrations at Γ by perturbation theory in r²SCAN, for the relaxed crystal. The k-mesh may be coarse for the vibrations. It wasn't refined further, since a small error in their forces would change the static permittivity by under 4%."], "by_quantity": ["birefringence: r²SCAN, of the electrons alone, at long wavelengths; in size", "refractive index: r²SCAN, of the electrons alone, at long wavelengths"], "in_general": "Perturbation theory gives the electronic permittivity and, except in most magnets, the Born charges. Where it can't take the ground state's functional, another stands in. Harmonic vibrations give the ions' part. Against measurements, r²SCAN's electronic permittivity was typically 5% off (HSE06's 2%), at worst 31% high or 66% low, and the top frequency 3%. Across 120 crystals, r²SCAN's static permittivity was typically 4% off below 20, and 21% above. Our DFT code gives the electrons' response and force constants. A repeat uses VASP. Our own scripts take slopes where runs give only forces or Berry phases, impose symmetry and sum rules, find the modes, and apply Gonze and Lee's formulas."}, "notes": ["Our DFT code calculated the response to a field and the vibrations at Γ by perturbation theory in r²SCAN, for the relaxed crystal. The k-mesh may be coarse for the vibrations. It wasn't refined further, since a small error in their forces would change the static permittivity by under 4%."], "values": {"electronic_permittivity": 3.74, "static_permittivity": 11.3, "refractive_index": 1.935, "birefringence": 0.249, "lowest_optical_vibration_at_Γ_in_cm⁻¹": 113, "highest_vibration_at_Γ_without_the_longitudinal_shift_in_cm⁻¹": 1001, "highest_vibration_at_Γ_with_the_longitudinal_shift_in_cm⁻¹": 1051}, "structure": {"cell": {"a": 10.114, "b": 3.636, "c": 7.131, "beta": 103.5}, "sites": [["Ca", "2a", 0, 0, 0], ["V", "4i", 0.2362, 0, 0.6712], ["O", "4i", 0.0902, 0, 0.7284], ["O", "4i", 0.246, 0, 0.3964], ["O", "4i", 0.3601, 0, 0.874]], "relaxed_in": "r²SCAN", "starting_structure": "a calculated one from the Materials Project"}, "notes_on_the_results": {"notes": ["Electronic permittivity ε∞, with the ions held: 4.30 along b, and from 3.33 to 3.60 in the plane of a and c, with a mean of 3.74. Well below the gap and above the vibrations, the mean gives a refractive index of 1.935, and the birefringence is 0.249.", "Born charges in e, as means over directions: Ca +2.91 (principal values +2.43, +3.13 and +3.17), V +4.25 (principal values +3.25, +3.68 and +5.83), O1 −1.46 (principal values −2.98, −0.79 and −0.63), O2 −2.34 (principal values −4.73, −1.84 and −0.45), O3 −1.90 (principal values −3.45, −1.53 and −0.73).", "Static permittivity, with the ions free and the cell held: 17.5 along b, and from 7.37 to 8.95 in the plane of a and c, with a mean of 11.3. Of the 7.52 that the ions add to the mean, 1.92 comes from the vibration at 340 cm⁻¹ (kinetic energy 73% O and 21% Ca), 1.31 from that at 487 cm⁻¹ (91% O) and 1.17 from that at 202 cm⁻¹ (78% Ca and 17% O). The lowest vibration that adds 0.1 or more is at 124 cm⁻¹ (81% O and 16% Ca), and adds 0.48. The polar vibrations' mean frequency, weighted by what each adds and taken over inverse squares, is 254 cm⁻¹.", "Optical vibrations at Γ, without the longitudinal shift, run from 113 to 1001 cm⁻¹, and number 24. The lowest one's kinetic energy is 64% O and 36% V, and the highest one's 79% O and 21% V. With the field that a long polar wave brings, the highest frequency in any direction is 1051 cm⁻¹, and that vibration's kinetic energy is 73% O and 27% V."]}, "run_times": {"this_calculation": ["Our DFT code, r²SCAN DFPT Γ-point phonons, permittivity and Born charges with their ground state (9 atoms, 100 k-points, 100-point k-mesh for the density and further k-points of its own for the field's response): 62 s on 4 vCPUs (Intel Xeon Platinum 8488C)."]}}